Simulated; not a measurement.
{"formula": "AcAlMoO6", "space_group": "P312", "property": "orbital make-up of the electronic states", "method": {"name": "r²SCAN, with Löwdin's projections of the states", "program": "our DFT code", "known_error": "In our tests on 61 crystals, our DFT code and VASP agreed within 0.05 eV on a centre and 1 point on a share nine times in ten, but another choice of orbitals often changes a share by 10 to 60% of itself, and typically moves a centre by 0.1 eV, or by 0.3 for an early metal's d and 0.7 for a metal's p."}, "notes": ["Our DFT code projects the states on free atoms' orbitals, made orthogonal by Löwdin's method, and our own script averages over energy, so counts and shares are approximate.", "A shell's centre is the mean energy of the middle 80% of its filled states, over all its element's atoms, and its marks are the means around their 10% and 90% points. Its count includes its share of the bonds, so a formally empty shell has one too.", "What a shell has below the lowest energy that is counted, as in the 2s bands of N, O and F, is left out, so its count can be short.", "Energies are from the valence-band top, and states are counted down to −12 eV. A shell may have gaps between its marks, so its centre is a mean and needn't be a level. Weight in a distant band can pull a mark far out, and the centre too.", "The shares of the highest filled and the lowest empty state are means over any states that are degenerate with them. Those within 0.3 eV can differ, since a flatter band nearby can outweigh that state.", "The rest of the states lies in shells that aren't named, such as most elements' outer s, or in no orbital, as between the atoms. Most metals' empty p shells aren't projected on, so their neighbours' counts and shares take in part of that weight.", "The d shell of Ac is wide enough to take in part of the neighbours' states, so its weight in the filled states can be too high.", "The f shell of Ac is empty in the free atom, so its count is mixed in from other states, and its weight in the filled states depends much on the projection.", "The values leave out spin–orbit coupling.", "The remaining notes are on the crystal's structure and ground state.", "The gap in r²SCAN is typically 20 to 30% too narrow, by our tests."], "structure": {"cell": {"a": 5.087, "c": 5.333}, "sites": [["Al", "1a", 0, 0, 0], ["Ac", "1d", "1/3", "2/3", 0.5], ["Mo", "1e", "2/3", "1/3", 0], ["O", "6l", 0.3315, 0.0544, 0.798]], "relaxed_in": "r²SCAN", "starting_structure": "a calculated one from the Alexandria database"}, "values": {"filled_shells": {"Al 3p": {"electrons_per_atom": 0.6, "centre_eV": -3.63, "lower_mark_eV": -5.0, "upper_mark_eV": -1.4}, "Ac 6d": {"electrons_per_atom": 0.9, "centre_eV": -2.72, "lower_mark_eV": -4.9, "upper_mark_eV": -0.9}, "Ac 5f": {"electrons_per_atom": 0.4, "centre_eV": -2.04, "lower_mark_eV": -4.6, "upper_mark_eV": -0.5}, "Mo 4d": {"electrons_per_atom": 3.3, "centre_eV": -4.2, "lower_mark_eV": -5.2, "upper_mark_eV": -2.0}, "O 2p": {"electrons_per_atom": 4.9, "centre_eV": -2.12, "lower_mark_eV": -4.7, "upper_mark_eV": -0.5}}, "shares_within_0.3_eV_of_the_valence_band_top_percent": {"O 2p": 94, "Ac 5f": 1, "Ac 6d": 1, "the rest": 4}, "shares_within_0.3_eV_of_the_conduction_band_bottom_percent": {"Mo 4d": 66, "O 2p": 21, "Ac 6d": 6, "Ac 5f": 1, "the rest": 7}, "shares_of_the_highest_filled_state_percent": {"O 2p": 92, "Ac 5f": 2, "the rest": 6}, "shares_of_the_lowest_empty_state_percent": {"Mo 4d": 68, "O 2p": 15, "Ac 6d": 10, "the rest": 7}}, "ground_state": {"method": "r²SCAN", "program": "our DFT code", "energy_above_hull_meV_per_atom": 53, "magnetic_order": "none"}, "run_times": {"this_property": ["Our DFT code, r²SCAN single point with density of states (9 atoms, 180 k-points, 1,859-point k-mesh for the density of states): 13 s on 16 vCPUs (AMD EPYC)."]}}